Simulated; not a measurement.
{"formula": "BiMg2ZrO6", "space_group": "R3", "property": "infrared spectrum", "method": {"name": "r²SCAN, from the harmonic vibrations at Γ and the Born charges, with those charges from Berry phases, and with the electronic permittivity in HSE06", "program": "dft", "known_error": "In our tests of r²SCAN on 200 measured infrared and Raman lines of 41 crystals, half of the frequencies were within 1.6% and nine in ten within 7%, soft ones worst, but no intensity was compared with a measurement; none of those tests was on a magnet."}, "notes": ["In our tests HSE06's electronic permittivity was 5% below the measured one in MnO, and 7 to 25% below PBEsol+U's in four oxides.", "By symmetry, the optical modes are 9A + 9E, seen in both Raman and infrared spectra.", "Only a few kinds of bond are examined in naming a mode's motion, so it may also stretch others.", "The lines are at their harmonic, transverse frequencies. Stability away from Γ wasn't calculated. Intensities are areas, averaged over directions and for a mole of the formula as it's written. A relative one has the largest as 100. Brackets give the direction of the field that is absorbed. Only the main shares of the kinetic energy are given.", "r²SCAN can greatly overstate the polar distortion of a salt of Pb or Bi, and the frequencies and the static permittivity may then be well off.", "The values leave out spin–orbit coupling.", "The remaining notes are on the crystal's structure and ground state.", "r²SCAN can choose the wrong magnetic order, or give one to a crystal that really has none."], "caution": "Some of these results are doubtful; see the notes after them.", "structure": {"cell": {"a": 5.389, "c": 14.334}, "sites": [["Bi", "3a", 0, 0, 0], ["Mg", "3a", 0, 0, 0.2135], ["Mg", "3a", 0, 0, 0.7162], ["Zr", "3a", 0, 0, 0.5035], ["O", "9b", 0.029, 0.6708, 0.7804], ["O", "9b", 0.0612, 0.364, 0.2777]], "relaxed_in": "r²SCAN", "starting_structure": "a calculated one from the Alexandria database"}, "values": {"infrared_active_lines": 18, "strongest_line_cm-1": 406, "its_intensity_km_per_mol": 1760, "total_intensity_km_per_mol": 10036, "highest_polar_longitudinal_frequency_cm-1": 670, "lines": [{"frequency_cm-1": 155, "symmetry": "A (∥ c)", "relative_intensity": 10, "raman_active": true, "kinetic_energy": "Bi 46%, Zr 19%, O 19%"}, {"frequency_cm-1": 163, "symmetry": "E (⊥ c)", "relative_intensity": 28, "raman_active": true, "kinetic_energy": "Bi 46%, Zr 30%, O 17%"}, {"frequency_cm-1": 230, "symmetry": "A (∥ c)", "relative_intensity": 47, "raman_active": true, "kinetic_energy": "Zr 44%, O 34%, Mg 21%"}, {"frequency_cm-1": 260, "symmetry": "E (⊥ c)", "relative_intensity": 78, "raman_active": true, "kinetic_energy": "O 49%, Zr 25%, Mg 23%"}, {"frequency_cm-1": 275, "symmetry": "E (⊥ c)", "relative_intensity": 5, "raman_active": true, "kinetic_energy": "O 80%"}, {"frequency_cm-1": 298, "symmetry": "E (⊥ c)", "relative_intensity": 3, "raman_active": true, "kinetic_energy": "O 64%, Mg 29%"}, {"frequency_cm-1": 311, "symmetry": "A (∥ c)", "relative_intensity": 51, "raman_active": true, "kinetic_energy": "Mg 60%, O 39%", "motion": "stretches Mg–O"}, {"frequency_cm-1": 326, "symmetry": "A (∥ c)", "relative_intensity": 0, "raman_active": true, "kinetic_energy": "O 58%, Mg 38%", "motion": "stretches Mg–O"}, {"frequency_cm-1": 338, "symmetry": "E (⊥ c)", "relative_intensity": 34, "raman_active": true, "kinetic_energy": "Mg 60%, O 38%"}, {"frequency_cm-1": 360, "symmetry": "A (∥ c)", "relative_intensity": 6, "raman_active": true, "kinetic_energy": "O 47%, Mg 41%"}, {"frequency_cm-1": 382, "symmetry": "E (⊥ c)", "relative_intensity": 98, "raman_active": true, "kinetic_energy": "O 83%"}, {"frequency_cm-1": 406, "symmetry": "E (⊥ c)", "relative_intensity": 100, "raman_active": true, "kinetic_energy": "O 56%, Mg 43%", "motion": "stretches Mg–O"}, {"frequency_cm-1": 425, "symmetry": "A (∥ c)", "relative_intensity": 45, "raman_active": true, "kinetic_energy": "O 90%", "motion": "stretches Mg–O"}, {"frequency_cm-1": 449, "symmetry": "A (∥ c)", "relative_intensity": 24, "raman_active": true, "kinetic_energy": "O 94%", "motion": "stretches Zr–O"}, {"frequency_cm-1": 485, "symmetry": "E (⊥ c)", "relative_intensity": 25, "raman_active": true, "kinetic_energy": "O 96%"}, {"frequency_cm-1": 516, "symmetry": "E (⊥ c)", "relative_intensity": 13, "raman_active": true, "kinetic_energy": "O 95%", "motion": "stretches Mg–O and Zr–O"}, {"frequency_cm-1": 516, "symmetry": "A (∥ c)", "relative_intensity": 0, "raman_active": true, "kinetic_energy": "O 97%", "motion": "stretches Mg–O"}, {"frequency_cm-1": 637, "symmetry": "A (∥ c)", "relative_intensity": 3, "raman_active": true, "kinetic_energy": "O 100%", "motion": "stretches Zr–O"}]}, "ground_state": {"method": "r²SCAN", "program": "dft", "energy_above_hull_meV_per_atom": 82, "magnetic_order": "ferromagnetic", "kind_of_order_is_decided_in_this_method": false}, "notes_on_the_results": {"notes": ["The second strongest line, at 382 cm⁻¹, is 98% as strong as the strongest, so a small error could make them change places.", "The Born charges, as means over directions and each element's atoms, are 4.76 for Bi, 2.10 for Mg, 5.68 for Zr and −2.44 for O. A line's dipole needn't follow from the mean Born charges, since their principal values run from −3.96 to −1.52 for O.", "The remaining notes are on the crystal's structure and ground state.", "The magnetic order is undecided, since the lowest states are too close to rank with confidence.", "The gap depends on the order: in r²SCAN and on the same k-points, another state, with opposed spins and no net moment, has a gap that is 0.19 eV wider.", "In r²SCAN, a gap as narrow as this crystal's is often half the real one, or less.", "By the formula's charges, its Bi has a partly filled s shell, so in the real crystal those ions may split into two valences, and have no moments. In our tests the lowest forms of BaBiO₃, SrBiO₃ and BiO₂ had two Bi sites and no moments."]}, "run_times": {"this_property": ["r²SCAN finite-difference Γ-point phonons with their ground state (10 atoms, 5×5×5 k-mesh, spin-polarised): 4.2 min on 16 vCPUs (Intel Xeon).", "r²SCAN single point with Berry-phase polarisation (10 atoms, 6×6×6 k-mesh, spin-polarised): 19 s on 4 vCPUs (Intel Xeon).", "r²SCAN single point with Berry-phase polarisation, 20 runs (10 atoms, 6×6×6 k-mesh, spin-polarised): 7 to 32 s each on 16 vCPUs, summing to 6.3 min.", "HSE06 single point (10 atoms, 50 k-points, spin-polarised): 36 s on 16 vCPUs (Intel Xeon).", "HSE06 DFPT permittivity and Born charges with their ground state (10 atoms, 50 k-points, further k-points of its own for the field's response, spin-polarised): 4.6 min on 16 vCPUs (Intel Xeon).", "Together these used 4.2 vCPU-hours."]}}